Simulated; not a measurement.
{"formula": "Ba2ZnGe2O7", "space_group": "P-42_1m", "property": "point defect", "of": {"defect": "Li on Zn's site"}, "method": {"name": "HSE06 supercell at one k-point, with the atoms held where r²SCAN left them after a search in PBEsol, and corrected for its size", "program": "VASP 6.6.1, with our DFT code for the band gap and the permittivities, and pydefect 0.10.1 for the correction", "known_error": "Only two deep acceptors' levels were checked, which were 0.06 and 0.13 eV deeper than measured."}, "notes": ["Charges from +1 to −1 were calculated, in a supercell of 48 atoms whose images lie 10.1 Å apart. There, at one mean-value k-point, away from Γ, VASP relaxed ten defect structures with PBEsol, and then, with r²SCAN, the best at each charge that the defect held. A relaxation stops, often at its first step in the second functional, once it is predicted to gain under 4 meV more in the first or 8 meV in the second, and that gain is counted. One that runs out of steps may have up to 50 meV left. The size correction (after Kumagai and Oba) uses a static permittivity of 7.9 to 9.5 by axis.", "This Li has no valence electron left to give once the defect's charge is −1, so at +1 the further holes are on the host's atoms. Only the nearest neighbours are listed, so longer bonds may be left out.", "The remaining notes are on the crystal's structure and ground state.", "The gap in r²SCAN is typically 20 to 30% too narrow, by our tests."], "caution": "Some of these results are doubtful; see the notes after them.", "structure": {"cell": {"a": 8.364, "c": 5.574}, "sites": [["Ba", "4e", 0.1652, 0.6652, 0.4924], ["Zn", "2a", 0, 0, 0], ["Ge", "4e", 0.3587, 0.8587, 0.0387], ["O", "2c", 0, 0.5, 0.8421], ["O", "4e", 0.3614, 0.8614, 0.7295], ["O", "8f", 0.0798, 0.183, 0.8134]], "relaxed_in": "r²SCAN", "starting_structure": "a calculated one from the Materials Project"}, "values": {"host_band_gap_eV": 5.04, "stable_charges": [1, 0, -1], "transition_levels": [{"charges": "+1/0", "above_valence_band_eV": 0.58, "below_conduction_band_eV": 4.46}, {"charges": "0/-1", "above_valence_band_eV": 1.01, "below_conduction_band_eV": 4.03}]}, "ground_state": {"method": "r²SCAN", "program": "our DFT code", "energy_above_hull_meV_per_atom": 0, "magnetic_order": "none"}, "notes_on_the_results": {"notes": ["VASP then ran HSE06 on three of the defect's structures and on the perfect cell, with the atoms held. Those are the states that were stable in r²SCAN or might become so, and the hybrid hasn't tested any other charge. The valence-band top is the perfect cell's highest level, moved by r²SCAN's step from its k-point to the true top, and the gap of 5.0 eV is HSE06's by our DFT code.", "As the Fermi level rises through the gap, the defect's charge goes from +1 to 0, then −1. (+1/0) lies 0.58 eV above the valence-band top and 4.46 eV below the conduction-band bottom. (0/−1) lies 1.01 eV above the valence-band top and 4.03 eV below the conduction-band bottom.", "Counting from the valence-band top, the study from r²SCAN's energies, in the same gap, has (+1/0) at 0.25 eV; (0/−1) at 1.15 eV.", "At a charge of −1, it has 4 O at 1.99 Å, where Zn had 4 O at 1.97 Å. At a charge of 0, with one unpaired electron and 90% of the atoms' spin on two O, it has 4 O at 1.91 to 1.98 Å, where Zn had 4 O at 1.97 Å. At a charge of +1, it has 3 O at 1.86 to 1.90 Å, where Zn had 4 O at 1.97 Å (of which 1 O is now 2.79 Å away), and lies 0.4 Å off the site, and one O atom has moved 2.0 Å off its site, and two O have formed a bond of 1.54 Å.", "In the study in r²SCAN, the last hole at a charge of +1 is bound hardly more deeply, if at all, than one that traps itself in the perfect crystal, which gains 0.68 eV with its self-interaction avoided. So it may belong or pass to the host, and that charge may not be stable. HSE06 often makes so wide a gap too narrow, by a few tenths of an eV or, in the widest, by over 2 eV, so levels may lie further from one edge or both than is given, and one just inside the true gap may be missed."]}, "run_times": {"this_property": ["Our DFT code, r²SCAN single point (24 atoms, 24 k-points): 20 s on 4 vCPUs (AMD EPYC).", "Our DFT code, HSE06 single point (24 atoms, 16 k-points): 74 s on 16 vCPUs (AMD EPYC).", "Our DFT code, r²SCAN single point with band energies (24 atoms, 54 k-points, bands at 4 k-points): 30 s on 4 vCPUs (AMD EPYC).", "Our DFT code, r²SCAN DFPT Γ-point phonons, permittivity and Born charges with their ground state (24 atoms, 24 k-points, further k-points of its own for the field's response): 79 s on 16 vCPUs (AMD EPYC).", "pydefect, finite-size charge corrections, 11 runs: 2 to 3 s each on 4 vCPUs (AMD EPYC), summing to 25 s.", "Its runs, timed or not, include those on the perfect crystal, and the semilocal search for the defect's structures."]}}